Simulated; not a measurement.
{"formula": "PuPd2GeSi", "space_group": "I4mm", "property": "Bader charges", "method": {"name": "r²SCAN, with Bader's analysis of the density", "program": "our DFT code", "known_error": "In our tests on over 100 crystals, our DFT code's and VASP's mean charges of an element differed by 0.01 e in the median, and by about 0.3 e at most, in perchlorates, where our DFT code's match a calculation with all the electrons."}, "notes": ["A Bader charge is not an oxidation state: in a salt it's usually smaller, and in an alloy it also counts how the atoms share the space.", "Our own script averages the atoms' charges, and gives any maximum of the density on a bond between two like atoms of a non-metal or metalloid to those atoms.", "Electrons between the atoms, as in an electride, count as an atom's unless the density has a maximum there.", "The values leave out spin–orbit coupling.", "The remaining notes are on the crystal's structure and ground state.", "A partly filled 5f shell has several states in r²SCAN, and a calculation can end in one that is up to 0.1 eV per atom above the lowest, with another gap and another ranking of the magnetic orders. In our tests, r²SCAN's volumes for metals with moments on plutonium ran from 6% too small to 10% too large.", "The ground state's moments on plutonium are the spins alone, without the orbital moments that spin–orbit coupling brings. The real moments on plutonium, and their order, may be quite different, and in many such metals they vanish.", "DFT can miss strong correlation in the 5f bands of plutonium, so the real states at the Fermi level may be quite different.", "r²SCAN can give a metal moments that are too large, or that the real one lacks, and can choose the wrong order."], "caution": "The crystal's structure or ground state is in some doubt; see the notes after the results.", "values": {"mean_charges_e": {"Pu": 1.5, "Pd": -0.67, "Ge": -0.36, "Si": 0.2}, "mean_basin_volumes_Å3": {"Pu": 20.7, "Pd": 18.4, "Ge": 17.6, "Si": 14.5}}, "structure": {"cell": {"a": 4.201, "c": 10.155}, "sites": [["Pu", "2a", 0, 0, 0], ["Pd", "4b", 0, 0.5, 0.2445], ["Ge", "2a", 0, 0, 0.3866], ["Si", "2a", 0, 0, 0.6218]], "relaxed_in": "r²SCAN", "starting_structure": "a guess, made by putting other elements into another crystal's structure, and relaxing or resizing it with learned potentials"}, "ground_state": {"method": "r²SCAN", "program": "our DFT code", "energy_above_hull_meV_per_atom": 0, "magnetic_order": "antiferromagnetic"}, "notes_on_the_results": {"notes": ["The remaining notes are on the crystal's structure and ground state.", "In its magnetic order, a distortion strains the crystal by up to 0.4% and shifts atoms by up to 0.03 Å, which is averaged out in the structure that is given."]}, "run_times": {"this_property": ["Our DFT code, r²SCAN single point with Bader charges (10 atoms, 480 k-points, spin-polarised): 3.0 min on 16 vCPUs (Intel Xeon)."]}}